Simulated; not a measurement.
{"formula": "AgCoF3", "space_group": "R-3c", "property": "magnetic ordering temperature, exchange couplings and magnons", "method": {"name": "r²SCAN+U (U = 2.3 eV on Co) fit to collinear orders' energies, with a classical Monte Carlo", "program": "The DFT code and UppASD 6.0.2", "known_error": "On oxides and fluorides with a U it was mostly too low, and came within a quarter of the measured ordering temperature for 7 of 9 in our first test but only 1 of 11 in a second, where it gave 0.1 to 2 times the measured one, and it was far too high for a ferromagnetic iodide."}, "notes": ["The couplings are from the energies of collinear orders, with the relaxed crystal held. 12 runs were made, in cells of up to 20 atoms. The k-meshes have 32 to 64 points.", "The magnons are from linear spin-wave theory without anisotropy.", "The Curie–Weiss temperature is much rougher than an ordering temperature, and can have the wrong sign where couplings compete.", "A coupling's neighbours are the number of such pairs that an atom of its first site has, on average.", "With the same couplings, quantum spins S would have mean-field and Curie–Weiss temperatures (S + 1)/S times as large as these classical ones.", "With a U the couplings and magnons may still be too strong. Classical spins order too low, which can hide that in the temperature.", "The remaining notes are on the crystal's structure and ground state.", "In our tests on five chlorides and bromides, the gap in r²SCAN with a U was up to 1.5 eV too narrow. We have tested no fluoride, whose gap may be several eV too narrow.", "r²SCAN+U can choose the wrong magnetic order, or give one to a crystal that really has none."], "structure": {"cell": {"a": 5.689, "c": 13.441}, "sites": [["Ag", "6a", 0, 0, 0.25], ["Co", "6b", 0, 0, 0], ["F", "18e", 0.4185, 0, 0.25]], "relaxed_in": "r²SCAN+U (U = 2.3 eV on Co)", "starting_structure": "a calculated one from the Alexandria database"}, "values": {"neel_temperature_K": 92, "mean_field_temperature_K": 127, "curie_weiss_temperature_K": -133, "model_keeps_the_order": true, "magnon_bandwidth_meV": 22, "fastest_magnon_speed_km_per_s": 7.8, "mean_spins_with_what_they_induce_μB": {"Co": 3.0}, "chief_couplings": [{"pair": "Co–Co", "distance_Å": 3.98, "neighbours": 6, "spins": "opposed", "J_meV": -5.61}, {"pair": "Co–Co", "distance_Å": 5.56, "neighbours": 6, "spins": "parallel", "J_meV": -0.07}, {"pair": "Co–Co", "distance_Å": 5.69, "neighbours": 6, "spins": "parallel", "J_meV": -0.05}]}, "ground_state": {"method": "r²SCAN+U", "program": "dft", "energy_above_hull_meV_per_atom": 0, "magnetic_order": "antiferromagnetic"}, "notes_on_the_results": {"notes": ["They are fitted to E = −Σ J e·e over pairs of unit vectors, so a positive J favours parallel spins. There are 5 couplings, out to 8.0 Å, which take in those of longer bonds. Of the couplings, 2 are too small to tell from none, and taken as none. The fit has no separate term for one bond within that reach. The fit misses the energies by 0.02 meV per spin, where those energies span 34 meV per spin.", "All of one atom's couplings add up to: Co +32.9 meV. In such a sum each counts as positive where it favours this order. In the model, parallel spins lie 34 meV per spin above this order, with the structure held.", "In the model this order is stable against every small turn, so no spiral, canting or other order lies lower."]}, "run_times": {"this_property": ["r²SCAN+U single point, 10 runs (spin-polarised): from 10 s (10 atoms, 4×4×4 k-mesh) to 33 s (20 atoms, 32 k-points) on 4 vCPUs (AMD EPYC), summing to 3.6 min.", "r²SCAN+U single point, 2 runs (20 atoms, spin-polarised): 13 s (36 k-points) and 15 s (32 k-points) on 16 vCPUs (AMD EPYC).", "UppASD, classical Heisenberg Monte Carlo temperature scan with the model's ground state and spin waves (2 spins and 18 couplings per cell, supercells of some thousands of spins): 21 s on 16 vCPUs (AMD EPYC).", "Together these used 27 vCPU-minutes."]}}